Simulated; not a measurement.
{"formula": "BaY2NiO5", "space_group": "Immm", "property": "magnetic ordering temperature, exchange couplings and magnons", "method": {"name": "r²SCAN linear response, with a classical Monte Carlo", "program": "The DFT code and UppASD 6.0.2"}, "notes": ["These values belong to the calculated collinear order, which may well not be the real one, and another order would have others.", "The spins are turned slightly, with all the electrons free to relax, and the energy is mapped on E = −Σ J e·e over pairs of unit vectors, so a positive J favours parallel spins.", "The response leaves out the U with which the crystal was relaxed.", "The model leaves out anisotropy, which can hold a collinear order against a small gain.", "The Curie–Weiss temperature is much rougher than an ordering temperature, and can have the wrong sign where couplings compete.", "A coupling's neighbours are the number of such pairs that an atom of its first site has, on average.", "With the same couplings, quantum spins S would have mean-field and Curie–Weiss temperatures (S + 1)/S times as large as these classical ones.", "The remaining notes are on the crystal's structure and ground state.", "A real form can lie above another if it is made at high pressure or temperature. DFT can also misrank two forms, as r²SCAN puts rutile above anatase, and hcp Co above bcc.", "In our tests on oxides of divalent Mn or Ni, the gap in r²SCAN with a U was mostly too narrow, by up to 1.8 eV.", "r²SCAN+U can choose the wrong magnetic order, or give one to a crystal that really has none."], "caution": "The crystal's structure or ground state is in some doubt; see the notes after the results.", "values": {"neel_temperature_K": null, "mean_field_temperature_K": 262, "curie_weiss_temperature_K": -249, "model_keeps_the_order": false, "magnon_bandwidth_meV": null, "mean_spins_with_what_they_induce_μB": {"Ni": 1.92}, "chief_couplings": [{"pair": "Ni–Ni", "distance_Å": 3.77, "neighbours": 2, "spins": "opposed", "J_meV": -32.7}, {"pair": "Ni–Ni", "distance_Å": 6.64, "neighbours": 8, "spins": "half opposed", "J_meV": -0.14}, {"pair": "Ni–Ni", "distance_Å": 7.54, "neighbours": 2, "spins": "parallel", "J_meV": 1.2}]}, "structure": {"cell": {"a": 3.772, "b": 5.761, "c": 11.347}, "sites": [["Ba", "2a", 0, 0, 0], ["Y", "4j", 0.5, 0, 0.297], ["Ni", "2c", 0.5, 0.5, 0], ["O", "2d", 0.5, 0, 0.5], ["O", "8l", 0, 0.2404, 0.3507]], "relaxed_in": "r²SCAN+U (U = 2.4 eV on Ni)", "starting_structure": "a measured one from the Crystallography Open Database"}, "ground_state": {"method": "r²SCAN+U", "program": "dft", "energy_above_hull_meV_per_atom": 9, "magnetic_order": "antiferromagnetic"}, "notes_on_the_results": {"notes": ["In this calculation it is an insulator.", "All of one atom's couplings add up to: Ni +67.7 meV. In such a sum each counts as positive where it favours this order. The model fades them out between 7 and 14 Å, and each sum is of the faded ones, though the chief couplings are given whole. In the model, parallel spins lie 66 meV per spin above this order, with the structure held.", "Cooling periodic samples in UppASD finds nothing that counts as another order, but minimising the model's energy in our own scripts finds a coplanar state, such as a spiral, 0.03 meV per spin below this order. That gain is 0.1% of that state's energy. In that state the Ni–Ni pairs at 6.64 Å that are opposed in this order have a mean cosine of 0.00, and the Ni–Ni pairs at 6.64 Å that are parallel in this order have a mean cosine of 0.00.", "In a classical Monte Carlo (UppASD) a sample that wasn't shaped for the lower state orders at 6.5 K, against 262 K in mean field. Since that state isn't the collinear order that was calculated, only the mean-field figure, which is nearly the same for both, is given as a value. Its couplings of over a twentieth of the strongest join the spins only into chains. The Monte Carlo's figure then rests on what little holds the order together, and on the shape of the sample that was simulated, so it isn't given as a value. Whether and where the real crystal orders would also depend on quantum fluctuations and on the anisotropy, which is left out.", "The response is on a k-mesh of 75 points, with a smearing of 0.05 eV.", "For Cr, Mn, Fe and Ni, r²SCAN's couplings are usually too strong (judging by Alaei et al., arXiv:2504.15764). Classical spins order too low, which partly hides that in the temperature.", "The remaining notes are on the crystal's structure and ground state.", "The crystal lies 9 meV per atom above another structure of this formula, one built by analogy with a form of BaY₂CoO₅, in space group Pnma."]}, "run_times": {"this_property": ["r²SCAN single point (18 atoms, 72 k-points, spin-polarised, light settings): 7 s on 16 vCPUs (AMD EPYC).", "r²SCAN single point with exchange couplings (18 atoms, 75 k-points, spin-polarised): 2.5 min on 16 vCPUs (Intel Xeon).", "UppASD, classical Heisenberg Monte Carlo temperature scan with the model's ground state and spin waves (2 spins and 100 couplings per cell, supercells of some thousands of spins): 4.4 min on 2 vCPUs (AMD EPYC).", "Together these used 51 vCPU-minutes."]}}